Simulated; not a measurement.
{"film": "amorphous Ga–Zn oxide (Ga:Zn = 1:5)", "defect": "one added H", "method": "Plane-wave PAW DFT in VASP 6.6.1, with the potentials In_d, Ga_d_GW, Zn, O and H, at 450 eV, in a periodic amorphous cell of about 72 metal atoms, made self-consistent at the one k-point (¼, ¼, ¼). Each run begins with a rough one in PBEsol, which in a charged cell gives a BRMIX warning, as it starts from neutral atoms. Every run is a single point at a structure that r²SCAN relaxed in our DFT code, in a cell that a learned potential had quenched. A defect's structure is a minimum from a search about one site. It needn't be the lowest there, nor its charge the stable one. The cell has one defect for about 100 O, and a uniform background cancels any charge. Its O are matched to the perfect film's by the least movement, which also names any vacant site, and a distance from the defect is from the nearest of that site and its H. r²SCAN and LAK are meta-GGAs, and HSE06 is a screened hybrid. A shift is a core electron's binding energy, as XPS sees it, less its element's mean in the perfect cell. An initial-state shift has no hole, and is that of the depth of r²SCAN's 1s level, for the metals too. A shift with the hole comes from the cost in total energy of taking an electron from one atom's O 1s, In 3d, Ga 2p or Zn 2p shell and out of the cell, while the valence electrons relax, without spin, and the atoms and the other core electrons are held. That cost less the 1s level's depth is set against its mean over eight O, or two atoms of that metal, drawn at random from the perfect cell, and the difference is added to the initial-state shift. A defect's cell is aligned with the perfect one on the levels of the half of the atoms that lie furthest from the defect. The atoms described are any hydroxyl's O, the nearest metal to any H on metal and, where electrons are trapped, the nearby metal or pair of metals whose spheres gain most s electrons in r²SCAN. Beside an H, those must also match the metals that hold the electrons in our DFT code. If that leaves no O or no metal, the most changed one is added, which is that within 4 Å whose 1s level the defect moves most, up or down. In, Ga and Zn count as bonded to O within 2.65, 2.35 and 2.5 Å, and to H within 2.45, 2.2 and 2.25, and H to O within 1.3.", "film's_making": "The film is modelled by 7 cubic, periodic and stoichiometric cells of 150 atoms, with no surface and no hydrogen of their own. A learned potential cooled each from a melt, at 30 K/ps from 1,900 to 700 K, at no pressure. Most compositions were cooled more slowly, but those like this one then tend to crystallise. 1 more of this film's cells was dropped for beginning to crystallise. r²SCAN relaxed the cells to zero pressure, though a cube keeps a shear stress of about 1 GPa, and aged them: it put a vacancy (neutral, and +2) or a proton at each O, or a hydride beside each metal atom, relaxed, undid that and relaxed again, and kept any form that was over 0.04 eV lower with no O–O or metal–metal bond. A wider search can still find lower ones. A sputtered or ALD film isn't made so, and its structure may differ.", "known_errors": "An initial-state shift can have the wrong sign beside a defect: in our first 450 or so defects, r²SCAN's hole added 0.4 to 1.0 eV at a hydroxyl, and took 0.3 to 1.0 eV from a metal with trapped electrons, 0.2 ± 0.1 from a hydride's metal and 0.1 ± 0.2 from an O beside a vacancy. Beside a charged defect that was alone, with no free carriers, the shifts would be roughly 0.2 eV higher for each positive charge and lower for each negative one, which can be 100% of them, and that isn't added. The few drawn atoms leave the zero of the shifts with a hole unsure by about 0.04 eV, or 8% of a shift of 0.5 eV. In five defects' cells, a cutoff of 600 eV or four k-points moved r²SCAN's shifts by at most 0.01 eV, or 2% of their mean size. Between gases, such shifts were within about 5% of those of PySCF with all electrons, though each metal had only two or three gases. No larger cell was tried, and no second code has repeated a film.", "lab_check": "Against hydroxyls' measured O 1s shifts in eight crystalline hydroxides and oxyhydroxides, r²SCAN's were 14% (0.16 eV) off on average, mostly too small, which passes our bar of 25%. LAK's and HSE06's were 12% off. In amorphous InGaZnO₄, ZnGa₂O₄ and ZnAl₂O₄, seven separations of O 1s from a metal's line, less the same in that metal's own oxide, were 92% (0.23 eV) off in r²SCAN, which misses that bar, though the sources themselves scatter by 0.1 to 0.3 eV. The shifts of metal–metal bonds in GaSe and InSe had the right sign and were 33% too small, but are too few for a test. No shift at a vacancy or a hydride was checked.", "series": "XPS shifts: added H atoms in amorphous Ga–Zn oxide (Ga:Zn = 1:5)", "cell": {"name": "cell 4, site 130", "atoms_with_no_defect": "Ga12 Zn60 O78", "side_Å": 12.46, "film's_density_g/cm³": 5.27}, "charge": "+1", "hydrogen_is": "a hydroxyl", "atoms_within_4_Å_of_the_defect_or_described_below,_by_their_numbers_in_this_cell,_xyz_in_Å": "H 150: 0.00 0.00 0.00; O 74: 0.39 -0.89 -0.02; Zn 49: 2.23 -0.60 0.85; Zn 52: -0.34 -1.54 -1.92; Ga 11: -0.75 -2.31 1.12; O 82: -2.61 1.11 0.38; Zn 65: -1.92 0.24 2.17; O 89: -0.60 -1.16 2.63; O 133: 3.00 0.73 -0.37; O 81: -1.62 -2.61 -0.50; Zn 70: -2.56 1.22 -1.59; O 109: -0.96 2.10 -2.33; O 130: -2.35 -0.72 -2.23; O 106: 0.33 -0.37 -3.34; Zn 41: -1.81 2.79 1.00; O 145: 2.31 -0.07 2.73; O 148: 0.54 -3.58 1.04; O 101: -1.56 2.02 2.78; Zn 23: 3.33 -0.51 -1.82; O 128: -0.49 3.87 0.17; O 83: 2.64 -2.45 -1.72", "about_this_form": ["A wider search in r²SCAN has since found a lower form at this site and charge."], "atoms": [{"line": "O 1s of atom 74", "is": "a hydroxyl's O", "neighbours_(and_how_many_O_each_metal_has)": "Zn at 2.06 Å (4 O), Zn at 2.14 Å (5 O), Ga at 2.15 Å (5 O); H at 0.970 Å", "from_the_defect_Å": 0.97, "in_the_perfect_film": "Ga at 1.85 Å (4 O), Zn at 1.93 Å (4 O), Zn at 1.93 Å (4 O)", "moved_from_there_Å": 0.18, "initial-state_shift_in_r²SCAN_eV": 1.47, "of_which_the_change_from_the_perfect_film_eV": 1.55, "shift_with_the_hole_eV": {"r²SCAN": 2.24, "LAK": 2.4, "HSE06": 2.33}}, {"line": "Ga 2p of atom 11", "is": "the most changed metal within 4 Å", "neighbours": "O at 1.81, 1.86, 1.91, 2.07 and 2.15 Å; nearest metal Ga at 2.79 Å", "from_the_defect_Å": 2.67, "in_the_perfect_film": "O at 1.82, 1.85, 1.85 and 1.88 Å; nearest metal Zn at 2.92 Å", "moved_from_there_Å": 0.34, "initial-state_shift_in_r²SCAN_eV": 0.6, "of_which_the_change_from_the_perfect_film_eV": 0.51, "shift_with_the_hole_eV": {"r²SCAN": 0.58, "LAK": 0.63, "HSE06": 0.61}}], "other_atoms_within_4_Å": {"columns": "the atom (and its neighbours), its distance from the defect in Å, its initial-state shift in r²SCAN, and the change in that from the perfect film, in eV", "rows": ["Zn 49 (4 O) 2.46 0.50 0.33", "Zn 52 (5 O, was 4 O) 2.49 0.49 0.23", "O 82 (Zn4) 2.86 0.03 0.09", "Zn 65 (4 O) 2.90 0.46 0.12", "O 89 (Ga2Zn2) 2.94 0.84 -0.07", "O 133 (Zn4) 3.11 0.64 0.07", "O 81 (Ga2Zn2, was Ga2Zn) 3.11 0.33 0.42", "Zn 70 (4 O) 3.26 -0.21 0.02", "O 109 (GaZn2) 3.29 -0.17 0.00", "O 130 (GaZn3) 3.32 0.43 -0.01", "O 106 (GaZn2, was GaZn3) 3.38 0.10 -0.08", "Zn 41 (4 O) 3.48 -0.32 0.04", "O 145 (Zn4) 3.58 0.29 0.01", "O 148 (GaZn2) 3.76 -0.07 0.15", "O 101 (Zn4) 3.77 -0.12 0.04", "Zn 23 (4 O) 3.83 0.48 0.00", "O 128 (Zn4) 3.91 -0.49 0.00", "O 83 (Zn4) 3.99 0.42 0.09"]}, "initial-state_shifts_in_r²SCAN_of_the_cell's_77_O_other_than_a_hydroxyl's": {"mean_change_from_the_perfect_film_of_the_12_within_4_Å_eV": 0.06, "greatest_eV": {"here": 0.84, "at_the_same_sites_in_the_perfect_film": 0.91}, "number_over_+0.8_eV": {"here": 1, "at_the_same_sites_in_the_perfect_film": 1}}, "rough_addition_to_the_shifts_beside_the_defect_if_it_were_alone,_with_no_background_or_free_carriers,_as_a_point_charge_in_the_film's_calculated_static_permittivity_eV": 0.24, "mean_seconds_for_one_hole_on_16_vCPUs,_with_the_last_two_starting_from_r²SCAN's_orbitals": {"the start in PBEsol": 205, "r²SCAN": 230, "LAK": 268, "HSE06": 2044}, "run_times": ["r²SCAN ground state, with core levels and field gradients, in VASP, 2 runs (150 to 151 atoms): 479 to 489 s each on 16 vCPUs (AMD EPYC, Intel Xeon).", "single points with a core hole in r²SCAN, then LAK, then HSE06, in VASP, 2 runs (151 atoms): 2,505 to 2,992 s each on 16 vCPUs (AMD EPYC, Intel Xeon).", "LAK ground state, with core levels and field gradients, in VASP (151 atoms): 336 s on 16 vCPUs (AMD EPYC).", "HSE06 ground state, with core levels and field gradients, in VASP (151 atoms): 2,901 s on 16 vCPUs (AMD EPYC)."]}